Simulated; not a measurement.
{"formula": "Ti2Al", "space_group": "Pnma", "property": "electric field gradients and quadrupole couplings", "method": {"name": "r²SCAN", "program": "dft", "known_error": "In our tests on 74 crystals, none a known magnet or with a U, 83 quadrupole couplings lay typically 10% from the measured ones, but small ones can be far off, and in four salts with nearly degenerate d orbitals Fe's Mössbauer splittings were mostly 1.6 to 3 times too large."}, "notes": ["The gradients are for atoms at rest. Vzz is the tensor's principal value of largest size. A coupling is the size of eQVzz/h, for the isotope's tabulated quadrupole moment Q (Stone, IAEA, INDC(NDS)-0833, 2021). A site's number counts its element's sites in the structure's order.", "The gradients are those of the magnetic state, whose order, uneven filling of the orbitals or slight distortion can give a site a gradient or an asymmetry that the structure's symmetry forbids. Where it makes a site's atoms differ, the largest is given. An NQR line leaves out the hyperfine field of that order, which would split it."], "caution": "Some of these results are doubtful; see the notes after them.", "values": {"sites": {"Ti1": {"Vzz_1e21_V_per_m2": -3.34, "asymmetry": 0.43, "isotope": "49Ti", "quadrupole_coupling_size_MHz": 20.0, "highest_NQR_line_MHz": 4.2}, "Ti2": {"Vzz_1e21_V_per_m2": -2.04, "asymmetry": 0.27, "isotope": "49Ti", "quadrupole_coupling_size_MHz": 12.2, "highest_NQR_line_MHz": 2.59}, "Al": {"Vzz_1e21_V_per_m2": 1.71, "asymmetry": 0.96, "Vzz_axis": "along a", "isotope": "27Al", "quadrupole_coupling_size_MHz": 6.06, "highest_NQR_line_MHz": 1.61}}}, "structure": {"cell": {"a": 5.177, "b": 4.542, "c": 8.495}, "sites": [["Ti", "4c", 0.1189, 0.25, 0.1853], ["Ti", "4c", 0.1798, 0.25, 0.5153], ["Al", "4c", 0.1907, 0.25, 0.8416]], "relaxed_in": "r²SCAN", "starting_structure": "a calculated one from the Alexandria database"}, "ground_state": {"method": "r²SCAN", "program": "dft", "energy_above_hull_meV_per_atom": 9, "magnetic_order": "antiferromagnetic"}, "notes_on_the_results": {"notes": ["By Löwdin's projections, Al's p orbital along the axis of Vzz holds 0.81 electrons, and the two across it 0.94 each on average. These counts move charge from anions to cations, so they compare only between sites with like neighbours, and to about 0.03 electron. In our tests an imbalance of under 0.2 electron followed the gradient poorly.", "At Ti1 and Ti2, a coarser mesh of k-points may change the gradient by up to a quarter, or by 0.04 × 10²¹ V/m² where it is small.", "Where the asymmetry is near 1, Vzz's sign and axis say little.", "The remaining notes are on the crystal's structure and ground state.", "Only some starts reach its moments, and DFT often gives such a metal moments that the real one lacks, so this one's may not be real."]}, "run_times": {"this_property": ["r²SCAN single point with electric field gradients, 2 runs (12 atoms, spin-polarised): 1.8 min (432 k-points) and 2.4 min (900 k-points) on 16 vCPUs (Intel Xeon).", "r²SCAN single point (12 atoms, 432 k-points, spin-polarised): 2.0 min on 16 vCPUs (Intel Xeon).", "Together these used 1.7 vCPU-hours."]}}